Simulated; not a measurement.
{"formula": "MgSc2F8", "space_group": "C2/m", "property": "electric field gradients and quadrupole couplings", "method": {"name": "r²SCAN", "program": "dft", "known_error": "In our tests on 74 crystals, 83 quadrupole couplings of various elements lay typically 10% from the measured ones, and within 25% four times in five, though small ones can be far off."}, "notes": ["The gradients are for atoms at rest. Vzz is the tensor's principal value of largest size. A coupling is the size of eQVzz/h, for the isotope's tabulated quadrupole moment Q (Stone, IAEA, INDC(NDS)-0833, 2021). A site's number counts its element's sites in the structure's order.", "The remaining notes are on the crystal's structure and ground state.", "The gap of a halide in r²SCAN is typically 25 to 35% too narrow, by our tests."], "values": {"sites": {"Mg": {"Vzz_1e21_V_per_m2": -1.95, "asymmetry": 0.71, "isotope": "25Mg", "quadrupole_coupling_size_MHz": 9.37, "highest_NQR_line_MHz": 2.6}, "Sc": {"Vzz_1e21_V_per_m2": -4.67, "asymmetry": 0.47, "Vzz_axis": "at 15° to its shortest bond (to F)", "isotope": "45Sc", "quadrupole_coupling_size_MHz": 24.8, "highest_NQR_line_MHz": 5.2}, "F1": {"Vzz_1e21_V_per_m2": 6.41, "asymmetry": 0.04}, "F2": {"Vzz_1e21_V_per_m2": 4.01, "asymmetry": 0.67}, "F3": {"Vzz_1e21_V_per_m2": -5.67, "asymmetry": 0.37}}}, "structure": {"cell": {"a": 8.564, "b": 6.492, "c": 4.845, "beta": 105.91}, "sites": [["Mg", "2a", 0, 0, 0], ["Sc", "4i", 0.3207, 0, 0.5758], ["F", "4i", 0.1513, 0, 0.776], ["F", "4i", 0.4321, 0, 0.2431], ["F", "8j", 0.146, 0.1954, 0.2801]], "relaxed_in": "r²SCAN", "starting_structure": "a calculated one from the Alexandria database"}, "ground_state": {"method": "r²SCAN", "program": "dft", "energy_above_hull_meV_per_atom": 30, "magnetic_order": "none"}, "run_times": {"this_property": ["r²SCAN single point with electric field gradients (11 atoms, 324 k-points): 12 s on 4 vCPUs (AMD EPYC)."]}}